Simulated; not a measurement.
{"formula": "NiPt2O2(AsO4)", "space_group": "C2/c", "property": "electric field gradients and quadrupole couplings", "method": {"name": "r²SCAN+U (U = 2.4 eV on Ni)", "program": "our DFT code", "known_error": "In our tests on 74 crystals, none a known magnet or with a U, 83 quadrupole couplings lay typically 10% from the measured ones, but small ones can be far off, and in four salts with nearly degenerate d orbitals Fe's Mössbauer splittings were mostly 1.6 to 3 times too large."}, "notes": ["The gradients are for atoms at rest. Vzz is the tensor's principal value of largest size. A coupling is the size of eQVzz/h, for the isotope's tabulated quadrupole moment Q (Stone, IAEA, INDC(NDS)-0833, 2021). A site's number counts its element's sites in the structure's order.", "Spin–orbit coupling is left out, which can move the gradients at and beside Pt. In our tests it moved some heavy elements' by next to nothing, and Bi's in Bi₂Se₃ by over half.", "The gradient at Ni is less sure than the known error says. In our repeats of gradients over 0.3 × 10²¹ V/m² that passed our other checks, our DFT code's and VASP's sizes differed by over a quarter at 17 of 48 sites of Ni and 12 of 44 of Ir, against 4% of all others.", "The gradients are those of the magnetic state, whose order, uneven filling of the orbitals or slight distortion can give a site a gradient or an asymmetry that the structure's symmetry forbids. Where it makes a site's atoms differ, the largest is given. An NQR line leaves out the hyperfine field of that order, which would split it.", "The remaining notes are on the crystal's structure and ground state.", "r²SCAN+U can choose the wrong magnetic order, or give one to a crystal that really has none."], "caution": "Some of these results are doubtful; see the notes after them.", "values": {"sites": {"Ni": {"Vzz_1e21_V_per_m2": 3.95, "asymmetry": 0.06, "isotope": "61Ni", "quadrupole_coupling_size_MHz": 15.5, "highest_NQR_line_MHz": 7.75}, "Pt": {"Vzz_1e21_V_per_m2": null}, "As": {"Vzz_1e21_V_per_m2": -18.3, "asymmetry": 0.38, "Vzz_axis": "along b", "isotope": "75As", "quadrupole_coupling_size_MHz": 137, "highest_NQR_line_MHz": 70.3}, "O1": {"Vzz_1e21_V_per_m2": -8.49, "asymmetry": 0.64, "isotope": "17O", "quadrupole_coupling_size_MHz": 5.26, "highest_NQR_line_MHz": 1.48}, "O2": {"Vzz_1e21_V_per_m2": -13.2, "asymmetry": 0.55, "isotope": "17O", "quadrupole_coupling_size_MHz": 8.14, "highest_NQR_line_MHz": 2.32}, "O3": {"Vzz_1e21_V_per_m2": -12.7, "asymmetry": 0.5, "isotope": "17O", "quadrupole_coupling_size_MHz": 7.86, "highest_NQR_line_MHz": 2.26}}}, "structure": {"cell": {"a": 12.531, "b": 7.047, "c": 5.393, "beta": 106.29}, "sites": [["Ni", "4e", 0, 0.1059, 0.25], ["Pt", "8f", 0.2468, 0.3236, 0.2186], ["As", "4e", 0, 0.688, 0.25], ["O", "8f", 0.0845, 0.129, 0.6514], ["O", "8f", 0.0865, 0.2867, 0.1082], ["O", "8f", 0.2227, 0.4185, 0.5769]], "relaxed_in": "r²SCAN+U (U = 2.4 eV on Ni)", "starting_structure": "a calculated one from the Alexandria database"}, "ground_state": {"method": "r²SCAN+U", "program": "our DFT code", "energy_above_hull_meV_per_atom": 143, "magnetic_order": "antiferromagnetic"}, "notes_on_the_results": {"notes": ["In 10²¹ V/m², Vzz comes out as +3.08 (asymmetry 0.92) at Pt. That isn't given as a value, since it's what is left of large parts that cancel, on which our codes have disagreed.", "By Löwdin's projections, As's p orbital along the axis of Vzz holds 0.87 electrons, and the two across it 0.60 each on average. These counts move charge from anions to cations, so they compare only between sites with like neighbours, and to about 0.03 electron. In our tests such counts followed large changes of a gradient, but not always those of about 10%.", "At Ni, O1, O2 and O3, a coarser mesh of k-points may change the gradient by up to a quarter, or by 0.04 × 10²¹ V/m² where it is small.", "Where the asymmetry is near 1, Vzz's sign and axis say little.", "The remaining notes are on the crystal's structure and ground state.", "The electrons with a U may settle in several states, and this is the lowest that a search found in this cell.", "The crystal comes out as a metal with its U, which suits insulators: a U favours moments, and an order of charges or orbitals that would open a gap can be missed."]}, "run_times": {"this_property": ["Our DFT code, r²SCAN+U single point with electric field gradients, 2 runs (20 atoms, spin-polarised): 1.9 min (392 k-points) and 3.2 min (900 k-points) on 16 vCPUs (AMD EPYC).", "Our DFT code, r²SCAN+U single point (20 atoms, 392 k-points, spin-polarised): 2.8 min on 16 vCPUs (AMD EPYC).", "Together these used 2.1 vCPU-hours."]}}